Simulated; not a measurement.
{"formula": "FeCO3", "space_group": "R-3c", "property": "the elastic constants, and the bulk, shear and Young's moduli", "method": {"name": "small strains, starting from the crystal as relaxed in PBE", "program": "our DFT code", "run_in": "PBE", "as_run": ["Our DFT code strained the relaxed crystal, in PBE."], "by_quantity": ["bulk modulus: PBE, Hill's mean"], "in_general": "The cell is strained slightly along each independent direction, its atoms are relaxed, and the elastic constants are read from the stresses, in the ground state's own method and magnetic order. The moduli are Hill's means for a dense polycrystal at 0 K. They say how a perfect crystal gives at first, and nothing of when it yields or breaks. Our DFT code, VASP or ABINIT gives the forces and stresses, and our own scripts fit the constants to them. Outside our DFT code they also relax the atoms, and they correct VASP's stress for its cutoff."}, "notes": ["Our DFT code strained the relaxed crystal, in PBE."], "values": {"bulk_modulus_in_GPa": 107, "shear_modulus_in_GPa": 42, "Young's_modulus_in_GPa": 110}, "structure": {"cell": {"a": 4.717, "c": 15.473}, "sites": [["Fe", "6b", 0, 0, 0], ["C", "6a", 0, 0, 0.25], ["O", "18e", 0.2748, 0, 0.25]], "relaxed_in": "PBE", "starting_structure": "a measured one from the Crystallography Open Database"}, "notes_on_the_results": {"notes": ["Elastic constants in GPa (atoms relaxed under strains of about 1%, x along a and y in the plane of a and b, averaged over magnetic domains): C₁₁ = 205, C₁₂ = 99.3, C₁₃ = 67.9, C₃₃ = 128, C₄₄ = 32.5, C₁₄ = 8.7.", "A polycrystal, by Hill's mean: bulk modulus 107 GPa, shear modulus 41.6 GPa, Young's modulus 110 GPa, Poisson's ratio 0.33."]}, "run_times": {"this_calculation": ["Our DFT code, PBE relaxation in a fixed cell for the elastic constants, 9 runs (20 atoms, 756 k-points, spin-polarised): from 2.9 min (5 steps) to 15 min (8 steps) on 16 vCPUs, summing to 63 min."]}}